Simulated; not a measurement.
{"formula": "As2O3", "space_group": "P4_2/n", "property": "spin–orbit splittings at the band edges", "method": {"name": "r²SCAN with spin–orbit coupling", "program": "dft", "known_error": "In our tests on 11 semiconductors with no atom heavier than tellurium, r²SCAN's split-off energies were typically 5% under the measured ones (in Carrier and Wei, arXiv:cond-mat/0403409), while its gaps are usually too narrow, and its spin splittings have had only one test against measurement (Sakano et al., arXiv:1205.3005)."}, "notes": ["The bands, and so the gap, were made self-consistent with spin–orbit coupling, with no atom moved.", "The crystal has an inversion, which with time reversal keeps every level twofold, so no band's spins are split.", "Coordinates of k are in the reciprocal axes of the conventional cell.", "The remaining notes are on the crystal's structure and ground state.", "The gap in r²SCAN+rVV10 is typically 20 to 30% too narrow, by our tests."], "caution": "The crystal's structure or ground state is in some doubt; see the notes after the results.", "values": {"r²SCAN_gap_without_the_coupling_eV": 3.88, "r²SCAN_gap_with_the_coupling_eV": 3.87, "valence_top_at": "near k = (0.17, 0.04, 0.5)", "conduction_bottom_at": "near k = (0, 0, 0.46)", "valence_spin_splitting_meV": 0, "valence_spin_splitting_coefficient_α_eV_Å": 0, "conduction_spin_splitting_meV": 0, "conduction_spin_splitting_coefficient_α_eV_Å": 0}, "measured": ["Measured on As2O3 (phase not stated): band gap 4.0 eV.", "Measured on As2O3 (monoclinic, P21/c): band gap 4.0 eV."], "structure": {"origin_choice": 2, "cell": {"a": 6.888, "c": 7.193}, "sites": [["As", "8g", 0.0171, 0.7129, 0.1196], ["O", "4e", 0.75, 0.25, 0.2765], ["O", "8g", 0.0587, 0.4051, 0.6682]], "relaxed_in": "r²SCAN+rVV10", "starting_structure": "a calculated one from the Alexandria database"}, "ground_state": {"method": "r²SCAN+rVV10", "program": "dft", "energy_above_hull_meV_per_atom": 43, "magnetic_order": "none"}, "notes_on_the_results": {"notes": ["Without the coupling, neither edge is a threefold level that lies clear of the other bands, so no split-off energy is given.", "The remaining notes are on the crystal's structure and ground state.", "The crystal's relaxation moved far from the starting structure.", "The crystal lies 43 meV per atom above another structure of this formula, a measured one (COD 9009693) in space group P2_1/c."]}, "run_times": {"this_property": ["r²SCAN single point, 2 runs (20 atoms): 13 s (36 k-points) and 24 s (108 k-points) on 4 vCPUs (Intel Xeon).", "r²SCAN single point with band energies (20 atoms, 36 k-points, bands at 41 k-points): 11 s on 16 vCPUs (Intel Xeon).", "r²SCAN single point with band energies, 2 runs (20 atoms, 36 k-points): 24 s (bands at 18 k-points) and 27 s (bands at 21 k-points) on 4 vCPUs (Intel Xeon).", "r²SCAN+SOC single point with band energies (20 atoms, 36 k-points, with a search for the band edges over many further k-points): 44 s on 16 vCPUs (Intel Xeon).", "Together these used 21 vCPU-minutes."]}}